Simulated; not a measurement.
{"formula": "K3Tb3ThSe8", "space_group": "R-3m", "property": "effective masses", "method": {"name": "r²SCAN+rVV10 without spin–orbit coupling or phonons, as the bare bands' conductivity masses, averaged over each edge's carriers at 300 K", "program": "Our DFT code and BoltzTraP2 26.3.1", "known_error": "We have no test on the bands of thorium, whose masses depend strongly on the functional."}, "notes": ["A carrier's mass is the harmonic mean over directions.", "The distance to the next band is the least at one k-point, among the states within 0.1 eV of the edge.", "Real 4f levels, which are left out, can lie within the gap, and then take the place of a band edge.", "Spin–orbit coupling splits a degenerate valence top, and can make the holes' density-of-states mass lighter.", "In reality an actinide's 5f bands are much changed by spin–orbit coupling and by correlation, which are left out, so the figures for any edge that is made of them are only a rough guide.", "The remaining notes are on the crystal's structure and ground state.", "Tb is calculated as trivalent, with its 4f electrons held in the core, so their moment and levels are left out. Its PAW file is pslibrary's, regenerated with an added f projector that was set by agreement with VASP.", "The gap in r²SCAN+rVV10 is usually too narrow, but the 4f levels that are left out, above all Pr's and Tb's, can really lie inside a wide gap, and make the real one narrower still.", "With spin–orbit coupling a gap in r²SCAN+rVV10 is usually too narrow, so it needn't be nearer the real one than the gap without.", "The ground state's values with spin–orbit coupling are our DFT code's without it, plus the changes that VASP finds in r²SCAN, since our DFT code can't add it with our PAW files that hold 4f electrons in the core."], "caution": "The crystal's structure or ground state is in some doubt; see the notes after the results.", "values": {"electron_mass_mₑ": 0.72, "electron_masses_by_direction_mₑ": {"in the ab plane": 0.66, "along c": 0.86}, "electron_density_of_states_mass_mₑ": 0.68, "effective_density_of_conduction_states_at_300_K_per_cm3": 1.4e+19, "conduction_bottom_at": "Γ", "distance_to_the_next_conduction_band_eV": 0.09, "hole_mass_mₑ": 0.96, "hole_masses_by_direction_mₑ": {"in the ab plane": 0.66, "along c": 8.8}, "hole_density_of_states_mass_mₑ": 2.1, "effective_density_of_valence_states_at_300_K_per_cm3": 7.5e+19, "valence_top_at": "Γ", "distance_to_the_next_valence_band_eV": 0.0}, "structure": {"cell": {"a": 8.376, "c": 22.876}, "sites": [["K", "9d", 0.5, 0, 0.5], ["Tb", "9e", 0.5, 0, 0], ["Th", "3a", 0, 0, 0], ["Se", "6c", 0, 0, 0.2644], ["Se", "18h", 0.1648, 0.8352, 0.5974]], "relaxed_in": "r²SCAN+rVV10", "starting_structure": "a calculated one from the Alexandria database"}, "ground_state": {"method": "r²SCAN+rVV10", "program": "our DFT code", "energy_above_hull_meV_per_atom": 24, "magnetic_order_without_4f_moments": "none"}, "notes_on_the_results": {"notes": ["Two bands meet at the valence top, to within 5 meV.", "The remaining notes are on the crystal's structure and ground state.", "The ground state's band edges weren't searched for again with spin–orbit coupling, so its gap with that may be too wide."]}, "run_times": {"this_property": ["Our DFT code, r²SCAN+rVV10 single point with band energies, 6 runs (15 atoms, 25 k-points): from 6 s (bands at 19 k-points) to 78 s (bands at 320 k-points) on 16 vCPUs, summing to 2.4 min.", "BoltzTraP2, band interpolation and Boltzmann transport (15 atoms, 8 bands, 385 irreducible k-points): 12 s on 4 vCPUs (AMD EPYC).", "Together these used 40 vCPU-minutes."]}}